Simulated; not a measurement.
{"material": "amorphous SiO₂/largely crystalline HfO₂ with an oxide layer of 50% Al and 50% Sc", "family": "dipole layers between amorphous silica and largely crystalline hafnia", "design": {"dopant": "Sc", "codopant": "Al", "share": 50}, "added_cations_1e14_per_cm2": {"Al": 3.63, "Sc": 3.63}, "method": "Learned potentials made this structure. NEP89 quenched the two films, and PET-MAD relaxed them, and then, with every mass set to 25 u, melted the middle of the stack at 5000 K, held it at 3200 K for 4.5 ps, cooled it to 1400 K in 9 ps and then to 100 K, and relaxed it. r²SCAN at 500 eV (PAW, Γ point, dipole correction) then relaxed it for up to 12 steps, towards 0.12 eV/Å. Atoms tagged 0 stayed where the potentials put them, and those tagged 2 moved as one body. The undoped stacks' and crystalline oxides' values were calculated beforehand in the DFT code, with the same PAW files. A threshold shift is the vacuum step of a blank, which is the same stack with a layer of HfO₂, less this stack's.", "check_against_measurements": "This method missed its check: for six elements, differences between mean shifts were 0.32 V off, where 0.25 was allowed and predicting no change gives 0.44. That supports a large change's direction, and not its size. The other quantities are unchecked. Measured with Al alone, in other stacks: +40 mV for each 10¹⁴/cm² (Suarez-Segovia et al., IEEE Electron Device Letters), and +0.12 V for 0.56 nm of its oxide (Zheng et al., IEEE Transactions on Electron Devices, 2022). Measured with Sc alone, in other stacks: −0.05 V for a whole film of its oxide, with fixed charge taken out (Adachi et al., ECS Transactions 11(4), 157, 2007).", "limits": "There is no silicon channel, gate metal or fixed charge, and the layer was put at the interface by hand. The potentials have no explicit long-range electrostatics. PET-MAD's energies favour large dipoles more than r²SCAN's do, so it probably exaggerates differences between layers. The slab's free faces can set its gap. The melt's height is fixed by an assumed volume for each oxide, which the added thickness mostly repeats.", "note": "This is one small glass. Its step scatters from glass to glass by 0.6 to 1.2 V, depending on the layer, so only the mean of many is a prediction. A state's shares are as the DFT code divides it among the atoms, and another division would give other shares.", "zero_of_the_shifts": "The blank only adds HfO₂ to HfO₂, which should shift nothing, yet its vacuum step lies 0.26 ± 0.05 V from that of the stack with no layer, for an unknown cause. So the zero of these shifts is unsure by about that much, and those from the blank were mostly more negative than the measured ones. This layer's mean shift is negative from the blank and positive from the stack with no layer, so the calculation doesn't show which way it moves a threshold.", "threshold_shift_of_all_cells_V": {"mean": -0.108, "standard_error": 0.071, "cells": 127, "mean_from_the_stack_with_no_layer": 0.156}, "r2SCAN": {"vacuum_step_hafnia_less_silica_eV": -0.72, "slab_gap_eV": 3.677, "highest_filled_state_shares": {"O": 0.96, "Si": 0.0, "Hf": 0.04, "Sc": 0.0, "Al": 0.0}, "lowest_empty_state_shares": {"O": 0.43, "Si": 0.0, "Hf": 0.53, "Sc": 0.03, "Al": 0.01}, "threshold_shift_V": -0.014, "largest_force_left_eV_per_angstrom": 0.076, "dopants": {"Al": {"effective_coordination_number": 4.19, "oxygen_bond_angstrom": 1.794, "share_of_its_oxygens_on_Si": 0.27, "share_of_its_oxygens_on_Hf": 0.6}, "Sc": {"effective_coordination_number": 4.85, "oxygen_bond_angstrom": 2.079, "share_of_its_oxygens_on_Si": 0.19, "share_of_its_oxygens_on_Hf": 0.69}}, "Si_O_Si_bridges": 44, "oxygens_on_one_Si": 8, "O_O_bonds": 0}, "structure_from_the_learned_potentials": {"cell_angstrom": [10.5, 10.5, 29.0], "elements": "O O Si O O O O O O O Si O O O Si Si O O Si Si O O Si Si O O Si O Si Si O Si Si Si Si Si O Si Si O Si O Si O O O O O Si O O O O O O Si O O O O O O O Si O O Si O O O O O O Hf Hf Hf O O O Hf O O O O O Hf O O O Hf Hf Hf O O O Hf O O O O O Hf O O O O O O O Hf O O O O Hf O Hf O O Hf Hf O O O Hf O O O O O Hf O Hf Hf Hf Hf O Hf O O O Hf O Hf O Sc Al O Al O Sc O O Al O Al O Sc Sc O O O O O", "tags": "10100010110100101111011010000011100011111111101011110000100000100001011122112221211122111112122221211212212122121111121221112222222111121112222111111111111111111111", "positions_angstrom": [[8.918, 9.213, 10.128], [10.096, 2.97, 6.297], [1.309, 9.718, 11.511], [10.276, 7.886, 8.42], [8.275, 9.634, 7.776], [0.673, 5.413, 7.538], [8.065, 4.229, 10.68], [6.567, 9.819, 5.632], [1.039, 6.286, 9.96], [1.032, 0.643, 12.275], [7.968, 6.648, 6.646], [3.902, 1.776, 13.96], [10.433, 0.871, 7.841], [6.603, 4.826, 8.638], [5.429, 4.345, 12.46], [10.237, 1.318, 6.286], [3.858, 4.186, 12.962], [8.713, 0.062, 12.365], [8.124, 10.496, 10.836], [2.086, 5.601, 10.967], [8.426, 7.992, 5.79], [3.434, 2.084, 11.355], [5.532, 2.164, 14.139], [3.906, 7.888, 8.196], [3.336, 6.596, 11.188], [9.047, 0.356, 5.662], [1.273, 0.52, 8.672], [5.052, 3.951, 6.816], [8.095, 9.594, 6.164], [8.754, 8.41, 8.728], [6.054, 2.849, 12.784], [3.861, 8.113, 11.207], [3.086, 2.724, 9.88], [2.573, 0.771, 6.132], [4.541, 2.48, 7.267], [5.128, 10.182, 6.297], [2.826, 9.212, 11.791], [0.27, 2.01, 12.678], [6.726, 8.096, 11.577], [6.953, 6.781, 10.584], [6.824, 5.193, 10.186], [5.199, 8.056, 12.12], [3.148, 2.695, 12.813], [2.63, 4.242, 10.218], [1.586, 2.934, 13.224], [2.347, 10.496, 7.568], [5.302, 3.199, 15.366], [4.578, 6.407, 8.047], [9.039, 3.01, 10.151], [10.136, 2.768, 11.367], [5.474, 4.6, 10.884], [8.286, 1.488, 10.117], [7.896, 7.128, 8.215], [5.435, 1.147, 6.979], [3.135, 2.264, 6.471], [9.962, 4.317, 7.259], [6.707, 9.658, 10.943], [4.354, 2.448, 8.873], [2.32, 7.533, 7.957], [6.473, 6.124, 6.288], [8.878, 5.3, 6.536], [1.109, 0.936, 5.452], [4.167, 8.508, 9.662], [0.96, 6.769, 8.432], [9.624, 3.639, 8.706], [4.681, 8.892, 7.182], [5.628, 5.337, 7.439], [1.809, 1.934, 9.285], [3.78, 10.468, 5.373], [7.912, 7.938, 12.685], [9.856, 1.927, 14.026], [1.126, 10.0, 9.907], [5.733, 5.584, 21.617], [6.988, 2.082, 23.198], [3.526, 2.586, 16.437], [6.697, 3.999, 16.856], [8.456, 5.587, 21.803], [5.734, 2.083, 21.616], [5.696, 0.334, 23.573], [8.825, 5.605, 18.853], [5.694, 7.339, 23.572], [8.739, 4.032, 17.414], [6.39, 0.864, 14.537], [4.377, 7.309, 20.027], [0.441, 3.835, 23.564], [9.573, 7.335, 22.091], [9.435, 7.228, 19.992], [7.425, 9.716, 16.154], [6.936, 2.418, 18.523], [1.814, 0.4, 17.866], [7.94, 5.513, 14.334], [6.99, 9.081, 23.198], [3.105, 9.39, 17.907], [3.209, 2.086, 21.812], [5.737, 9.08, 21.614], [9.571, 3.835, 22.09], [0.442, 0.334, 23.565], [6.797, 5.378, 18.575], [8.458, 9.084, 21.804], [4.587, 3.885, 20.054], [9.016, 1.486, 16.656], [4.32, 7.338, 22.102], [3.042, 2.034, 18.444], [8.138, 7.333, 23.621], [2.883, 3.835, 23.624], [0.339, 5.297, 18.197], [5.695, 3.837, 23.573], [5.502, 7.766, 17.905], [8.136, 3.835, 23.616], [1.733, 9.084, 23.198], [9.487, 3.85, 19.89], [0.441, 7.335, 23.565], [4.628, 0.318, 19.93], [1.078, 6.72, 15.871], [1.086, 3.839, 19.469], [2.101, 1.13, 16.159], [8.939, 2.068, 18.622], [0.484, 5.579, 21.608], [9.801, 9.427, 14.602], [1.734, 5.583, 23.197], [6.99, 5.585, 23.198], [2.138, 4.178, 16.015], [9.4, 0.454, 19.772], [4.985, 1.084, 16.988], [9.572, 0.336, 22.092], [3.206, 9.087, 21.812], [2.882, 0.336, 23.627], [3.207, 5.586, 21.811], [0.481, 2.083, 21.61], [8.137, 0.334, 23.62], [4.322, 0.336, 22.103], [7.259, 9.336, 19.092], [10.129, 8.071, 16.103], [9.168, 9.015, 19.157], [5.393, 9.017, 19.552], [4.323, 3.837, 22.101], [3.432, 6.53, 17.209], [5.034, 2.161, 19.184], [4.781, 3.846, 17.618], [0.483, 9.08, 21.61], [8.454, 2.084, 21.804], [1.735, 2.084, 23.196], [2.881, 7.335, 23.625], [4.607, 5.615, 18.905], [0.124, 9.445, 17.658], [6.947, 7.769, 16.473], [3.989, 8.176, 16.99], [6.652, 5.791, 15.902], [9.343, 8.965, 12.903], [8.614, 7.202, 15.131], [8.529, 0.49, 14.938], [6.36, 5.438, 13.151], [7.805, 3.606, 15.093], [1.9, 5.608, 17.197], [8.788, 7.471, 17.614], [5.772, 10.395, 15.948], [0.32, 8.61, 12.101], [1.34, 5.181, 14.259], [9.677, 3.233, 15.683], [1.376, 5.482, 12.392], [0.518, 2.288, 18.379], [9.941, 4.84, 14.455], [4.949, 8.867, 15.696], [2.617, 4.901, 18.811]]}, "structure_after_r2SCAN": {"cell_angstrom": [10.5, 10.5, 29.0], "elements": "O O Si O O O O O O O Si O O O Si Si O O Si Si O O Si Si O O Si O Si Si O Si Si Si Si Si O Si Si O Si O Si O O O O O Si O O O O O O Si O O O O O O O Si O O Si O O O O O O Hf Hf Hf O O O Hf O O O O O Hf O O O Hf Hf Hf O O O Hf O O O O O Hf O O O O O O O Hf O O O O Hf O Hf O O Hf Hf O O O Hf O O O O O Hf O Hf Hf Hf Hf O Hf O O O Hf O Hf O Sc Al O Al O Sc O O Al O Al O Sc Sc O O O O O", "tags": "10100010110100101111011010000011100011111111101011110000100000100001011122112221211122111112122221211212212122121111121221112222222111121112222111111111111111111111", "positions_angstrom": [[8.906, 9.214, 10.119], [10.096, 2.97, 6.297], [1.295, 9.665, 11.469], [10.276, 7.886, 8.42], [8.275, 9.634, 7.776], [0.673, 5.413, 7.538], [8.054, 4.212, 10.678], [6.567, 9.819, 5.632], [1.04, 6.275, 9.954], [1.026, 0.592, 12.212], [7.968, 6.648, 6.646], [3.869, 1.614, 13.884], [10.433, 0.871, 7.841], [6.603, 4.826, 8.638], [5.429, 4.208, 12.432], [10.237, 1.318, 6.286], [3.866, 4.072, 12.96], [8.706, 0.028, 12.337], [8.095, 10.487, 10.82], [2.086, 5.577, 10.955], [8.426, 7.992, 5.79], [3.429, 2.028, 11.312], [5.518, 1.968, 14.049], [3.906, 7.888, 8.196], [3.342, 6.566, 11.164], [9.047, 0.356, 5.662], [1.273, 0.52, 8.672], [5.052, 3.951, 6.816], [8.095, 9.594, 6.164], [8.754, 8.41, 8.728], [6.023, 2.69, 12.703], [3.848, 8.087, 11.197], [3.079, 2.708, 9.866], [2.573, 0.771, 6.132], [4.541, 2.48, 7.267], [5.128, 10.182, 6.297], [2.807, 9.171, 11.783], [0.257, 1.938, 12.65], [6.69, 8.095, 11.544], [6.889, 6.756, 10.575], [6.797, 5.166, 10.195], [5.177, 8.052, 12.117], [3.137, 2.598, 12.779], [2.632, 4.224, 10.204], [1.58, 2.858, 13.178], [2.347, 10.496, 7.568], [5.295, 2.993, 15.278], [4.578, 6.407, 8.047], [9.026, 2.995, 10.144], [10.112, 2.736, 11.368], [5.456, 4.528, 10.867], [8.266, 1.48, 10.101], [7.896, 7.128, 8.215], [5.435, 1.147, 6.979], [3.135, 2.264, 6.471], [9.962, 4.317, 7.259], [6.675, 9.652, 10.89], [4.354, 2.448, 8.873], [2.32, 7.533, 7.957], [6.473, 6.124, 6.288], [8.878, 5.3, 6.536], [1.109, 0.936, 5.452], [4.167, 8.502, 9.661], [0.96, 6.769, 8.432], [9.624, 3.639, 8.706], [4.681, 8.892, 7.182], [5.628, 5.337, 7.439], [1.793, 1.937, 9.274], [3.78, 10.468, 5.373], [7.87, 7.958, 12.628], [9.888, 1.78, 14.008], [1.136, 9.964, 9.87], [5.578, 5.317, 21.503], [6.833, 1.815, 23.085], [3.49, 2.324, 16.335], [6.664, 3.689, 16.796], [8.302, 5.319, 21.69], [5.579, 1.815, 21.503], [5.541, 0.066, 23.46], [8.695, 5.402, 18.745], [5.54, 7.072, 23.459], [8.717, 3.818, 17.345], [6.36, 0.646, 14.4], [4.248, 7.046, 19.905], [0.286, 3.567, 23.451], [9.418, 7.067, 21.978], [9.275, 6.997, 19.895], [7.419, 9.512, 16.047], [6.903, 2.158, 18.425], [1.771, 0.161, 17.761], [7.948, 5.213, 14.332], [6.836, 8.814, 23.085], [3.102, 9.147, 17.771], [3.054, 1.818, 21.699], [5.582, 8.812, 21.501], [9.416, 3.567, 21.977], [0.287, 0.066, 23.452], [6.698, 5.086, 18.519], [8.303, 8.816, 21.691], [4.474, 3.614, 19.951], [9.074, 1.272, 16.628], [4.166, 7.07, 21.989], [3.057, 1.707, 18.276], [7.983, 7.065, 23.508], [2.728, 3.567, 23.511], [0.26, 5.168, 18.147], [5.54, 3.569, 23.46], [5.466, 7.471, 17.801], [7.981, 3.567, 23.503], [1.578, 8.816, 23.085], [9.35, 3.659, 19.802], [0.286, 7.067, 23.452], [4.506, 0.067, 19.83], [1.017, 6.525, 15.809], [0.965, 3.778, 19.469], [2.01, 0.901, 16.056], [8.928, 1.866, 18.589], [0.329, 5.311, 21.495], [9.773, 9.269, 14.551], [1.58, 5.315, 23.083], [6.835, 5.317, 23.084], [2.03, 3.943, 15.954], [9.302, 0.208, 19.688], [4.968, 0.845, 16.8], [9.417, 0.068, 21.979], [3.051, 8.82, 21.699], [2.727, 0.068, 23.514], [3.052, 5.319, 21.697], [0.326, 1.815, 21.497], [7.983, 0.066, 23.506], [4.167, 0.068, 21.99], [7.132, 9.111, 19.013], [10.056, 7.869, 16.017], [9.043, 8.784, 19.049], [5.253, 8.764, 19.428], [4.168, 3.569, 21.988], [3.384, 6.271, 17.09], [4.987, 1.905, 19.104], [4.727, 3.571, 17.529], [0.328, 8.812, 21.497], [8.299, 1.816, 21.691], [1.58, 1.816, 23.083], [2.726, 7.067, 23.512], [4.557, 5.354, 18.804], [0.06, 9.208, 17.583], [6.879, 7.544, 16.314], [3.971, 7.903, 16.869], [6.692, 5.512, 15.889], [9.326, 8.904, 12.837], [8.578, 6.978, 14.999], [8.524, 0.349, 14.893], [6.386, 5.273, 13.13], [7.823, 3.294, 15.062], [1.833, 5.386, 17.126], [8.686, 7.262, 17.501], [5.764, 10.153, 15.804], [0.298, 8.557, 12.032], [1.326, 5.019, 14.231], [9.752, 3.017, 15.696], [1.382, 5.425, 12.375], [0.514, 2.14, 18.421], [9.943, 4.602, 14.428], [4.978, 8.591, 15.595], [2.541, 4.646, 18.702]]}, "run_times": ["melt and quench of 2 cells with the learned potential PET-MAD, 64 runs (164 atoms): 2,060 to 5,225 s each on 4 vCPUs (AMD EPYC, Intel Xeon).", "r²SCAN relaxation, 128 runs (164 atoms): 98 to 963 s each on 16 vCPUs (AMD EPYC, Intel Xeon).", "HSE06 single point, 4 runs (164 atoms): 377 to 1,376 s each on 16 vCPUs (AMD EPYC, Intel Xeon)."]}